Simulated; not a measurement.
{"material": "amorphous SiO₂/largely crystalline HfO₂ with an oxide layer of 75% La and 25% Dy", "family": "dipole layers between amorphous silica and largely crystalline hafnia", "design": {"dopant": "La", "codopant": "Dy", "share": 25}, "added_cations_1e14_per_cm2": {"Dy": 1.81, "La": 5.44}, "method": "Learned potentials made this structure. NEP89 quenched the two films, and PET-MAD relaxed them, and then, with every mass set to 25 u, melted the middle of the stack at 5000 K, held it at 3200 K for 4.5 ps, cooled it to 1400 K in 9 ps and then to 100 K, and relaxed it. r²SCAN in our DFT code at 500 eV (PAW, Γ point, dipole correction) then relaxed it for up to 12 steps, towards 0.12 eV/Å. Atoms tagged 0 stayed where the potentials put them, and those tagged 2 moved as one body. The undoped stacks' and crystalline oxides' values were calculated beforehand in our DFT code, with the same PAW files. A threshold shift is the vacuum step of a blank, which is the same stack with a layer of HfO₂, less this stack's. The learned potential is poor for open 4f shells, so it melted Y in place of Dy, and only the DFT relaxation tells the two apart. There Dy is trivalent, with its 4f electrons held in the core, so their levels are left out of the gap.", "check_against_measurements": "This method missed its check: for six elements, differences between mean shifts were 0.32 V off, where 0.25 was allowed and predicting no change gives 0.44. That supports a large change's direction, and not its size. The other quantities are unchecked. Measured with Dy alone, in other stacks: about −0.25 V from a 1 nm cap, of which an unknown share reached the interface (Van Elshocht et al., Journal of Vacuum Science and Technology B 27, 209, 2009).", "limits": "There is no silicon channel, gate metal or fixed charge, and the layer was put at the interface by hand. The potentials have no explicit long-range electrostatics. PET-MAD's energies favour large dipoles more than r²SCAN's do, so it probably exaggerates differences between layers. The slab's free faces can set its gap. The melt's height is fixed by an assumed volume for each oxide, which the added thickness mostly repeats.", "note": "This is one small glass. Its step scatters from glass to glass by 0.6 to 1.2 V, depending on the layer, so only the mean of many is a prediction. A state's shares are as our DFT code divides it among the atoms, and another division would give other shares.", "caution": "Some of these results are doubtful; see the notes after them.", "zero_of_the_shifts": "The blank only adds HfO₂ to HfO₂, which should shift nothing, yet its vacuum step lies 0.26 ± 0.05 V from that of the stack with no layer, for an unknown cause. So the zero of these shifts is unsure by about that much, and those from the blank were mostly more negative than the measured ones.", "threshold_shift_of_all_cells_V": {"mean": -0.62, "standard_error": 0.06, "cells": 127, "mean_from_the_stack_with_no_layer": -0.359}, "r2SCAN": {"vacuum_step_hafnia_less_silica_eV": -1.498, "slab_gap_eV": 4.254, "highest_filled_state_shares": {"O": 0.95, "Si": 0.0, "Hf": 0.04, "La": 0.0, "Dy": 0.0}, "lowest_empty_state_shares": {"O": 0.43, "Si": 0.0, "Hf": 0.39, "La": 0.17, "Dy": 0.0}, "threshold_shift_V": 0.116, "largest_force_left_eV_per_angstrom": 0.169, "dopants": {"Dy": {"effective_coordination_number": 5.84, "oxygen_bond_angstrom": 2.3, "share_of_its_oxygens_on_Si": 0.55, "share_of_its_oxygens_on_Hf": 0.64}, "La": {"effective_coordination_number": 5.17, "oxygen_bond_angstrom": 2.425, "share_of_its_oxygens_on_Si": 0.52, "share_of_its_oxygens_on_Hf": 0.59}}, "Si_O_Si_bridges": 39, "oxygens_on_one_Si": 18, "O_O_bonds": 0}, "structure_from_the_learned_potentials": {"cell_angstrom": [10.5, 10.5, 29.0], "elements": "O O O O O O O O Si O Si O O O Si O Si O O Si O Si O O Si Si Si O O O Si O O O Si O Si O O O Si O O O O O O O O Si Si Si Si O Si O O O O Si O O Si O Si O Si O O O Si Si Hf O O Hf Hf O O O O Hf O O O O O Hf O Hf O O O O Hf O O Hf O Hf O Hf O O O O O O Hf O O O O Hf Hf Hf O Hf O O Hf O O O Hf O Hf O O O Hf Hf O O Hf O Hf O O O Hf O Hf O O La O O La O O O La O O La O O La O Dy Dy O La", "tags": "00101010110110110010100000011110010101010110100010100010111100111010101121212222121221211112112121121212221122221211212211212212212211211112121111111111111111111111", "positions_angstrom": [[5.346, 7.885, 5.346], [6.791, 5.822, 5.746], [7.709, 8.12, 11.842], [0.037, 2.566, 6.562], [9.145, 6.296, 13.506], [3.437, 4.273, 7.98], [1.231, 5.246, 11.482], [1.665, 0.792, 5.593], [5.165, 8.819, 13.165], [0.545, 1.601, 13.436], [1.586, 2.216, 6.356], [7.414, 4.985, 9.906], [6.815, 1.977, 17.976], [2.336, 8.826, 7.092], [8.38, 0.156, 9.125], [1.6, 3.363, 9.664], [7.77, 0.373, 6.194], [4.191, 5.452, 5.722], [9.811, 1.828, 16.549], [1.474, 7.513, 7.568], [4.288, 4.409, 11.925], [8.383, 5.905, 6.016], [7.542, 0.557, 7.79], [5.347, 9.317, 7.542], [9.937, 8.491, 5.806], [5.214, 8.133, 8.656], [2.143, 9.734, 5.731], [6.375, 8.978, 14.242], [4.955, 7.218, 12.901], [3.903, 8.48, 9.546], [10.395, 10.096, 10.209], [5.153, 6.782, 7.741], [8.458, 3.424, 7.881], [5.999, 2.469, 11.801], [2.932, 2.97, 8.795], [7.293, 10.493, 10.311], [5.375, 6.476, 6.144], [5.503, 9.544, 11.754], [8.534, 5.994, 7.641], [2.349, 8.277, 11.671], [9.028, 3.075, 6.383], [10.098, 3.216, 11.476], [9.986, 4.885, 9.468], [8.937, 9.77, 5.895], [9.287, 9.256, 9.289], [9.098, 7.178, 5.269], [3.725, 9.862, 5.29], [1.899, 6.135, 6.788], [9.695, 1.025, 9.653], [8.52, 4.809, 8.751], [6.803, 9.075, 10.909], [2.922, 4.879, 6.55], [5.168, 9.394, 5.913], [10.449, 7.977, 7.26], [9.864, 5.276, 14.489], [0.84, 8.941, 5.026], [6.423, 8.042, 9.696], [1.491, 9.894, 9.84], [9.911, 3.666, 14.124], [6.877, 2.543, 13.16], [6.382, 10.398, 5.48], [2.355, 1.893, 7.742], [2.372, 8.504, 10.073], [3.97, 2.5, 10.002], [9.85, 2.53, 12.887], [8.192, 1.866, 5.686], [4.378, 2.807, 11.601], [2.261, 3.598, 5.758], [1.664, 7.343, 9.169], [8.988, 4.465, 5.531], [0.509, 4.204, 10.506], [1.727, 6.419, 15.827], [3.889, 2.423, 23.548], [6.142, 1.824, 14.442], [2.6, 4.176, 23.918], [9.201, 6.976, 17.34], [1.224, 4.175, 22.448], [0.102, 9.425, 22.152], [7.881, 5.918, 21.958], [7.876, 9.42, 21.957], [3.847, 10.097, 19.316], [3.886, 9.423, 23.549], [9.27, 3.07, 19.071], [5.355, 5.924, 22.151], [5.04, 7.673, 23.97], [6.706, 4.113, 20.256], [2.628, 9.423, 21.966], [5.271, 0.575, 18.363], [3.465, 4.665, 19.199], [3.946, 3.915, 17.273], [0.545, 9.219, 14.49], [7.846, 7.672, 23.91], [6.428, 0.626, 20.29], [0.93, 10.163, 17.806], [1.223, 7.676, 22.45], [4.788, 0.107, 16.444], [2.595, 0.673, 23.92], [2.06, 9.475, 19.52], [1.522, 7.667, 20.328], [3.892, 5.923, 23.546], [8.924, 0.545, 19.53], [6.475, 4.175, 22.443], [2.427, 8.087, 17.965], [10.286, 7.676, 23.974], [5.042, 4.174, 23.971], [2.598, 7.676, 23.922], [3.637, 1.844, 12.745], [1.195, 4.194, 20.368], [9.134, 9.423, 23.541], [2.631, 5.927, 21.965], [0.104, 2.426, 22.152], [5.35, 9.425, 22.153], [3.409, 2.826, 15.63], [9.136, 2.424, 23.542], [7.795, 9.325, 19.76], [4.228, 1.117, 14.732], [5.038, 0.674, 23.973], [2.488, 2.762, 19.786], [7.844, 0.676, 23.906], [10.284, 0.674, 23.97], [1.665, 9.199, 16.148], [0.487, 7.377, 16.311], [7.847, 4.177, 23.919], [4.909, 6.724, 18.07], [6.467, 0.675, 22.441], [7.878, 2.432, 21.958], [10.398, 1.418, 18.397], [0.107, 5.926, 22.157], [10.289, 4.173, 23.972], [1.368, 0.912, 20.146], [1.221, 0.675, 22.448], [9.136, 5.922, 23.544], [2.245, 0.486, 15.271], [0.271, 5.947, 18.474], [6.47, 7.675, 22.44], [2.435, 5.416, 16.884], [2.148, 6.282, 18.952], [6.615, 7.616, 20.32], [4.135, 2.315, 18.58], [2.63, 2.421, 21.966], [6.09, 5.953, 19.348], [5.352, 2.425, 22.153], [7.584, 2.257, 19.781], [1.528, 2.633, 17.998], [6.581, 9.48, 18.185], [6.828, 5.717, 11.909], [3.92, 9.717, 13.773], [5.744, 4.35, 16.862], [5.732, 8.235, 16.424], [2.769, 7.514, 15.247], [8.084, 7.969, 16.073], [9.147, 8.173, 18.955], [2.829, 6.125, 12.665], [7.144, 4.071, 13.637], [9.246, 5.229, 15.994], [8.816, 8.67, 13.805], [7.799, 5.839, 18.351], [1.06, 5.501, 14.62], [9.437, 5.146, 20.086], [10.302, 9.872, 11.801], [1.131, 2.402, 15.508], [1.707, 10.223, 12.93], [8.371, 1.837, 13.0], [7.647, 3.323, 16.194]]}, "structure_after_r2SCAN": {"cell_angstrom": [10.5, 10.5, 29.0], "elements": "O O O O O O O O Si O Si O O O Si O Si O O Si O Si O O Si Si Si O O O Si O O O Si O Si O O O Si O O O O O O O O Si Si Si Si O Si O O O O Si O O Si O Si O Si O O O Si Si Hf O O Hf Hf O O O O Hf O O O O O Hf O Hf O O O O Hf O O Hf O Hf O Hf O O O O O O Hf O O O O Hf Hf Hf O Hf O O Hf O O O Hf O Hf O O O Hf Hf O O Hf O Hf O O O Hf O Hf O O La O O La O O O La O O La O O La O Dy Dy O La", "tags": "00101010110110110010100000011110010101010110100010100010111100111010101121212222121221211112112121121212221122221211212211212212212211211112121111111111111111111111", "positions_angstrom": [[5.346, 7.885, 5.346], [6.791, 5.822, 5.746], [7.753, 8.25, 11.81], [0.037, 2.566, 6.562], [9.184, 6.349, 13.287], [3.437, 4.273, 7.98], [1.181, 5.22, 11.473], [1.665, 0.792, 5.593], [5.162, 8.868, 13.06], [0.612, 1.685, 13.184], [1.586, 2.216, 6.356], [7.424, 4.969, 9.904], [6.743, 1.761, 17.56], [2.336, 8.826, 7.092], [8.407, 0.194, 9.1], [1.618, 3.358, 9.681], [7.77, 0.373, 6.194], [4.191, 5.452, 5.722], [9.83, 1.676, 16.092], [1.474, 7.513, 7.568], [4.285, 4.353, 11.848], [8.383, 5.905, 6.016], [7.542, 0.557, 7.79], [5.347, 9.317, 7.542], [9.937, 8.491, 5.806], [5.214, 8.133, 8.656], [2.143, 9.734, 5.731], [6.356, 9.129, 14.138], [5.073, 7.248, 12.846], [3.908, 8.463, 9.53], [10.422, 10.118, 10.116], [5.153, 6.782, 7.741], [8.458, 3.424, 7.881], [6.035, 2.427, 11.705], [2.932, 2.97, 8.795], [7.33, 10.568, 10.296], [5.375, 6.476, 6.144], [5.476, 9.591, 11.648], [8.534, 5.994, 7.641], [2.363, 8.303, 11.608], [9.028, 3.075, 6.383], [9.968, 3.246, 11.292], [10.023, 4.94, 9.378], [8.937, 9.77, 5.895], [9.289, 9.279, 9.24], [9.098, 7.178, 5.269], [3.725, 9.862, 5.29], [1.899, 6.135, 6.788], [9.747, 1.05, 9.561], [8.52, 4.809, 8.751], [6.818, 9.15, 10.858], [2.922, 4.879, 6.55], [5.168, 9.394, 5.913], [10.449, 7.977, 7.26], [9.947, 5.319, 14.228], [0.84, 8.941, 5.026], [6.453, 8.085, 9.668], [1.525, 9.918, 9.769], [9.938, 3.707, 13.912], [6.91, 2.539, 13.056], [6.382, 10.398, 5.48], [2.355, 1.893, 7.742], [2.376, 8.517, 10.023], [4.002, 2.451, 9.927], [9.855, 2.547, 12.711], [8.192, 1.866, 5.686], [4.428, 2.773, 11.497], [2.261, 3.598, 5.758], [1.656, 7.34, 9.163], [8.988, 4.465, 5.531], [0.488, 4.223, 10.44], [1.837, 6.42, 15.548], [3.862, 2.233, 23.121], [6.188, 1.809, 14.34], [2.573, 3.986, 23.491], [9.405, 7.031, 17.043], [1.197, 3.985, 22.022], [0.075, 9.236, 21.725], [7.854, 5.728, 21.531], [7.849, 9.23, 21.53], [3.665, 10.476, 19.183], [3.859, 9.233, 23.122], [9.126, 2.935, 18.416], [5.328, 5.734, 21.724], [5.013, 7.483, 23.542], [6.695, 3.942, 19.829], [2.601, 9.234, 21.539], [5.173, 0.464, 18.006], [3.31, 4.406, 18.923], [4.117, 4.032, 17.046], [0.825, 9.205, 14.239], [7.819, 7.482, 23.483], [6.391, 0.454, 19.881], [1.01, 10.039, 17.389], [1.196, 7.486, 22.023], [4.434, -0.184, 16.217], [2.568, 0.484, 23.493], [2.046, 9.403, 19.178], [1.582, 7.562, 19.931], [3.865, 5.733, 23.119], [8.859, 0.425, 19.112], [6.448, 3.985, 22.016], [2.727, 8.154, 17.678], [10.26, 7.486, 23.546], [5.015, 3.984, 23.544], [2.571, 7.486, 23.495], [3.67, 1.764, 12.598], [1.092, 3.823, 19.977], [9.108, 9.233, 23.114], [2.605, 5.737, 21.538], [0.077, 2.236, 21.725], [5.324, 9.236, 21.726], [3.58, 2.938, 15.387], [9.109, 2.235, 23.115], [7.718, 9.173, 19.378], [4.242, 1.168, 14.544], [5.011, 0.485, 23.546], [2.5, 2.487, 19.349], [7.818, 0.486, 23.479], [10.258, 0.484, 23.543], [2.079, 9.261, 15.808], [0.707, 7.457, 16.075], [7.82, 3.987, 23.492], [4.616, 6.305, 17.897], [6.441, 0.485, 22.014], [7.851, 2.242, 21.531], [10.37, 1.196, 17.948], [0.08, 5.736, 21.73], [10.262, 3.983, 23.545], [1.17, 0.735, 19.77], [1.194, 0.485, 22.021], [9.109, 5.732, 23.117], [2.259, 0.678, 14.981], [0.435, 5.94, 18.179], [6.443, 7.485, 22.013], [2.45, 5.33, 16.57], [2.389, 6.258, 18.604], [6.61, 7.44, 19.877], [4.178, 2.287, 18.089], [2.603, 2.231, 21.539], [6.221, 5.692, 18.884], [5.325, 2.236, 21.726], [7.571, 2.062, 19.345], [1.472, 2.412, 17.6], [6.433, 9.307, 17.825], [7.02, 5.833, 11.892], [3.858, 9.683, 13.652], [6.022, 4.402, 16.949], [5.769, 8.051, 16.084], [3.003, 7.383, 14.982], [8.19, 7.954, 15.788], [9.23, 8.221, 18.627], [2.905, 6.131, 12.485], [7.181, 4.064, 13.535], [9.399, 5.271, 15.754], [9.006, 8.824, 13.677], [7.975, 5.866, 18.005], [1.127, 5.548, 14.334], [9.558, 4.935, 19.612], [10.323, 9.916, 11.705], [1.214, 2.537, 15.28], [1.814, 10.351, 12.693], [8.399, 1.822, 12.904], [7.88, 3.251, 16.031]]}, "notes_on_the_results": {"known_limit": "Where our DFT code holds a lanthanide's 4f shell in the core, it uses pslibrary's PAW files with an added f projector. That projector was set by agreement with VASP, so a repeat in VASP isn't wholly independent. "}, "run_times": ["melt and quench of 2 cells with the learned potential PET-MAD, 64 runs (164 atoms): 2,838 to 6,521 s each on 4 vCPUs (AMD EPYC, Intel Xeon).", "r²SCAN relaxation in our DFT code, 127 runs (164 atoms): 148 to 838 s each on 16 vCPUs (AMD EPYC, Intel Xeon).", "HSE06 single point in our DFT code, 4 runs (164 atoms): 502 to 893 s each on 16 vCPUs (AMD EPYC, Intel Xeon)."]}